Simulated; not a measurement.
{"formula": "V0.5Sc0.5B2", "space_group": "P6/mmm", "property": "random alloy", "of": {"alloy": "V1-xScxB2", "x": 0.5}, "method": {"name": "r²SCAN on a special quasirandom cell of 60 atoms, at 0 K and without the entropy of mixing", "program": "The DFT code, and icet 4.0 for the arrangement", "known_error": "We have no test on such alloys, and in our tests on eight alloys of two metals, the mixing energy missed the measured or fitted one by 17 meV per atom on average, and by 48 in Cu–Au."}, "notes": ["Neither end member was found to have moments, and the cell was calculated without spin.", "The distances are means over each shared site's 12 nearest atoms.", "The formation energy is relative to hcp Sc (ferromagnetic in r²SCAN, unlike the real metal; the moments lower that metal by about 40 meV per Sc atom), bcc V and α-rhombohedral B."], "caution": "Some of these results are doubtful; see the notes after them.", "values": {"mixing_energy_meV_per_atom": -10.7, "interaction_parameter_eV_per_shared_site": -0.128, "formation_energy_eV_per_atom": -0.849, "density_g_per_cm3": 4.39, "volume_Å3_per_atom": 8.77, "volume_above_vegards_law_percent": -1.0, "mean_nearest_neighbour_distances_Å": {"V–B": 2.38, "Sc–B": 2.43}}, "structure": {"cell": {"a": 3.043, "c": 3.281}, "sites": [[{"V": 0.5, "Sc": 0.5}, "1a", 0, 0, 0], ["B", "2d", "1/3", "2/3", 0.5]], "relaxed_in": "r²SCAN", "starting_structure": "one between the relaxed VB2 and ScB2, both begun in the structure of VB2, which is a measured one from the Crystallography Open Database"}, "ground_state": {"method": "r²SCAN", "program": "dft", "energy_above_hull_meV_per_atom": 35}, "notes_on_the_results": {"notes": ["Among measured and predicted phases the hull is of ScVB4 (P6/mmm), and lies 46 meV per atom below the end members in this structure, from which the mixing energy is taken.", "The mixing energy takes the end members on the cell's own k-points, and would be −10.7 meV per atom with them on their usual meshes. In our tests on small cells of metals, the k-points left errors of up to 4 meV per atom in the mixing energy.", "The structure is the supercell's average, in VB2's symmetry, and the atoms lie up to 0.10 Å from its sites. A learned potential took the relaxation's first steps, and DFT finished it.", "The crystal lies 35 meV per atom above another structure of this formula, one from OQMD in space group P6/mmm. That structure has a formation energy of −0.884 eV per atom and 8.8 Å³ per atom, and is listed with 6 atoms in its primitive cell. On its own mesh of k-points, that structure's gap is zero in r²SCAN."]}, "run_times": {"this_property": ["r²SCAN single point, 9 runs: from 3 s (3 atoms, 8×8×8 k-mesh, spin-polarised) to 17 s (3 atoms, 3,600 k-points) on 4 vCPUs, summing to 50 s.", "r²SCAN relaxation, 2 runs (3 atoms): 6 s (1,764 k-points, 6 steps) and 13 s (22×22×22 k-mesh, 5 steps) on 4 vCPUs (Intel Xeon).", "r²SCAN single point with band energies (3 atoms, 13×13×13 k-mesh, bands at 632 k-points): 5 s on 4 vCPUs (AMD EPYC).", "The learned potential PET-MAD, first guess at the structure, which DFT may not use (3 atoms): 12 s on 4 vCPUs (Intel Xeon).", "r²SCAN single point, 6 runs (3 atoms): from 4 s (448 k-points, spin-polarised) to 32 s (3,600 k-points) on 4 vCPUs (AMD EPYC), summing to 55 s.", "r²SCAN single point (60 atoms, 180 k-points): 1.8 min on 16 vCPUs (AMD EPYC).", "r²SCAN relaxation, 4 runs (3 atoms): from 5 s (9×9×9 k-mesh, 6 steps) to 15 s (8,379 k-points, 5 steps) on 4 vCPUs (AMD EPYC), summing to 32 s.", "r²SCAN relaxation (60 atoms, 100 k-points, 5 steps): 1.9 min on 16 vCPUs (AMD EPYC).", "r²SCAN single point with band energies (3 atoms, 1,617 k-points, bands at 500 k-points): 5 s on 4 vCPUs (AMD EPYC).", "The learned potential PET-MAD, relaxations of the shaken end members, with the choice of their supercell (60 atoms): 29 s on 4 vCPUs (Intel Xeon).", "icet and the learned potential PET-MAD, search for a special quasirandom structure, and its relaxation to start DFT from (60 atoms): 29 s on 4 vCPUs (Intel Xeon).", "Together these used 74 vCPU-minutes.", "Its runs, timed or not, include those on its pure end members."]}}